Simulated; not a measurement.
{"formula": "Mg2Pd9Sn", "space_group": "P4/mmm", "property": "plasma frequency and Fermi velocity", "method": {"name": "r²SCAN", "program": "The DFT code and BoltzTraP2 26.3.1", "known_error": "In our tests on 28 metals, its plasma frequencies missed the measured ones by 13% in the median and were mostly too high, most of all in the magnets Fe and FeSn, at 1.7 and 2.6 times the measured."}, "notes": ["BoltzTraP2 interpolated the bands from 5000 irreducible k-points. The sums over the Fermi surface are at 300 K, without spin–orbit coupling. The plasma frequency is Drude's, unscreened. All electrons are taken to have one mean free path λ, which isn't calculated. Correlations that make electrons heavier are left out."], "values": {"plasma_frequency_eV": 4.0, "rms_fermi_velocity_1e5_m_per_s": 3.26, "resistivity_times_mean_free_path_1e-16_ohm_m2": 12.3, "lowest_plasma_frequency_eV": 3.52, "highest_plasma_frequency_eV": 4.21, "resistivity_times_mean_free_path_along_best_axis_1e-16_ohm_m2": 11.9, "resistivity_times_mean_free_path_along_worst_axis_1e-16_ohm_m2": 13.2}, "structure": {"cell": {"a": 3.975, "c": 11.756}, "sites": [["Mg", "2g", 0, 0, 0.3357], ["Pd", "1c", 0.5, 0.5, 0], ["Pd", "2e", 0, 0.5, 0.5], ["Pd", "2h", 0.5, 0.5, 0.3353], ["Pd", "4i", 0, 0.5, 0.1692], ["Sn", "1a", 0, 0, 0]], "relaxed_in": "r²SCAN", "starting_structure": "a calculated one from the Alexandria database"}, "ground_state": {"method": "r²SCAN", "program": "dft", "energy_above_hull_meV_per_atom": 15, "magnetic_order": "none"}, "notes_on_the_results": {"notes": ["The plasma frequency is 4.21 eV in the ab plane and 3.52 along c, with a root mean square of 4.00. On their own k-mesh, these sums have 0.89 states per eV and atom at the Fermi level.", "The resistivity times λ is 11.9 × 10⁻¹⁶ Ω m² in the ab plane and 13.2 along c, with a harmonic mean of 12.3."]}, "run_times": {"this_property": ["r²SCAN single point with band energies (12 atoms, 256 k-points, bands at 56 k-points): 46 s on 4 vCPUs (Intel Xeon).", "r²SCAN single point with band energies, 17 runs (12 atoms, 256 k-points): from 15 s (bands at 300 k-points) to 43 s (bands at 320 k-points) on 16 vCPUs, summing to 6.4 min.", "BoltzTraP2, band interpolation and Boltzmann transport, 5 runs (12 atoms, 9 bands): from 7 s (126 irreducible k-points) to 27 s (1,800 irreducible k-points) on 4 vCPUs (Intel Xeon), summing to 59 s.", "BoltzTraP2, band interpolation and Boltzmann transport (12 atoms, 9 bands, 5,000 irreducible k-points): 1.9 min on 32 vCPUs (Intel Xeon).", "Together these used 2.8 vCPU-hours."]}}